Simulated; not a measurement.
{"formula": "MnNBr3", "space_group": "C2/m", "property": "band gap", "method": {"name": "HSE06, without phonons or spin–orbit coupling", "program": "dft", "known_error": "In our tests on 44 magnetic insulators of 3d metals, HSE06 missed the measured gap, mostly an edge of absorption, by 0.7 eV on average, and was usually too wide."}, "notes": ["HSE06's band edges were sought on its k-mesh, at points where the ground state's bands lie at or near their edges, and where its own levels pointed to a narrower gap. So a place that symmetry doesn't fix is usually taken from those bands, and is only rough.", "Coordinates of k are in the reciprocal axes of the conventional cell.", "The remaining notes are on the crystal's structure and ground state.", "r²SCAN+U+rVV10 can choose the wrong magnetic order, or give one to a crystal that really has none."], "structure": {"cell": {"a": 6.75, "b": 10.751, "c": 8.816, "beta": 90.95}, "sites": [["Mn", "4g", 0, 0.1701, 0], ["N", "4i", 0.4192, 0, 0.5039], ["Br", "4i", 0.1265, 0, 0.1692], ["Br", "8j", 0.1534, 0.3244, 0.1672]], "relaxed_in": "r²SCAN+U+rVV10 (U = 1.7 eV on Mn)", "starting_structure": "a calculated one from the Alexandria database"}, "values": {"band_gap_eV": 1.54, "gap_type": "indirect", "valence_top_at": "near k = (0.24, 0.99, −0.38)", "conduction_bottom_at": "near k = (0, 0.55, 0.5)", "least_direct_gap_eV": 1.6, "least_direct_gap_at": "near k = (0.22, 0.59, −0.49)", "sizes_of_the_largest_moments_within_atomic_spheres_μB": {"Mn": 3.92}}, "ground_state": {"method": "r²SCAN+U+rVV10", "program": "dft", "energy_above_hull_meV_per_atom": 77, "band_gap_eV": 0.73, "magnetic_order": "antiferromagnetic"}, "notes_on_the_results": {"notes": ["The remaining notes are on the crystal's structure and ground state.", "The crystal's relaxation began in space group P-1 with 10 atoms in the primitive cell, and ended within 0.03 Å of the higher symmetry of space group C2/m."]}, "run_times": {"this_property": ["HSE06 single point with band energies (10 atoms, 24 k-points, bands at 12 k-points, spin-polarised): 75 s on 16 vCPUs (Intel Xeon)."]}}